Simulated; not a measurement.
{"formula": "Mg17GaAl11", "space_group": "Cm", "property": "relaxed structure and formation energy", "method": {"name": "r²SCAN", "program": "dft", "known_error": "On alloys and other crystals with few anions or none in our tests, it missed measured formation enthalpies by 0.05 eV per atom and volumes by 1.5% on average. Its competing phases and elements may have used any of our builds. Put on one zero, their energies agreed within 0.13 meV per atom in nine of ten, but about one magnetic run in fifty ended in another state."}, "notes": ["A learned potential took the relaxation's first steps, and DFT finished it. No distortion of lower symmetry was looked for, except any that an order of spins or orbitals brings, so the crystal may be unstable against one.", "The hull is built from a list of measured and predicted phases of these elements, in the same method. Most of those were relaxed by a learned potential and then loosely by DFT, which in a few left the potential's cell as it was.", "The states at the Fermi level are averaged over about 0.1 eV.", "A label such as Mg1 counts that element's sites, in the structure's order.", "The formation energy is relative to hcp Mg, α-Ga and fcc Al.", "Our list of phases has no other structure of this formula, so none was compared.", "The relaxed crystal is itself among the listed phases, one from the Materials Project."], "structure": {"cell": {"a": 10.451, "b": 14.769, "c": 9.056, "beta": 125.29}, "sites": [["Mg", "2a", 0, 0, 0], ["Mg", "2a", 0.0004, 0, 0.3446], ["Mg", "2a", 0.3174, 0, 0.0594], ["Mg", "2a", 0.3433, 0, 0.6863], ["Mg", "2a", 0.6037, 0, 0.6332], ["Mg", "4b", 0.0153, 0.3015, 0.6621], ["Mg", "4b", 0.0412, 0.3563, 0.3464], ["Mg", "4b", 0.1993, 0.1989, 0.0291], ["Mg", "4b", 0.3276, 0.327, 0.3456], ["Mg", "4b", 0.3423, 0.3421, 0.7424], ["Mg", "4b", 0.4453, 0.1572, 0.9481], ["Ga", "2a", 0.6307, 0, 0.1636], ["Al", "2a", 0.8127, 0, 0.5235], ["Al", "4b", 0.0927, 0.0927, 0.7114], ["Al", "4b", 0.1841, 0.1833, 0.531], ["Al", "4b", 0.2262, 0.4075, 0.9795], ["Al", "4b", 0.2764, 0.0907, 0.3443], ["Al", "4b", 0.4979, 0.3164, 0.1597]], "relaxed_in": "r²SCAN", "before_relaxation": {"source": "a calculated one from the Materials Project", "space_group": "Cm", "cell": {"a": 10.525, "b": 14.889, "c": 9.11, "beta": 125.23}, "sites": [["Mg", "2a", 0, 0, 0], ["Mg", "2a", 0.0006, 0, 0.3454], ["Mg", "2a", 0.3173, 0, 0.0599], ["Mg", "2a", 0.3446, 0, 0.6888], ["Mg", "2a", 0.6025, 0, 0.632], ["Mg", "4b", 0.0152, 0.3011, 0.6617], ["Mg", "4b", 0.0415, 0.3565, 0.3463], ["Mg", "4b", 0.1995, 0.199, 0.0296], ["Mg", "4b", 0.3278, 0.3273, 0.3456], ["Mg", "4b", 0.3422, 0.3421, 0.743], ["Mg", "4b", 0.4449, 0.1576, 0.9477], ["Ga", "2a", 0.6311, 0, 0.1635], ["Al", "2a", 0.8138, 0, 0.5254], ["Al", "4b", 0.0928, 0.0926, 0.712], ["Al", "4b", 0.1841, 0.1834, 0.5311], ["Al", "4b", 0.2262, 0.4075, 0.9788], ["Al", "4b", 0.2765, 0.0908, 0.3451], ["Al", "4b", 0.4982, 0.3166, 0.1601]]}}, "values": {"formation_energy_eV_per_atom": -0.028, "energy_above_hull_meV_per_atom": 5, "cohesive_energy_eV_per_atom": 2.49, "band_gap_eV": 0.0, "states_at_fermi_level_per_eV_per_atom": 0.32, "unenhanced_sommerfeld_coefficient_mJ_per_K2_per_mol_of_atoms": 0.74, "density_g_per_cm3": 2.27, "volume_Å3_per_atom": 19.67, "magnetic_order": "none", "dimensions_of_bonding": 3, "is_polar": true, "nearest_neighbours_Å": {"Ga–Al": 2.66, "Al–Al": 2.68, "Mg–Ga": 2.84, "Mg–Al": 2.87, "Mg–Mg": 3.02}, "neighbours": {"Mg1 and Mg4": "7 Mg (4 at 3.02 to 3.12 and 3 at 3.51 to 3.54 Å) and 6 Al at 3.06 to 3.08 Å", "Mg2": "4 Mg (1 at 3.10, 1 at 3.12 and 2 at 3.13 Å), 11 Al (2 at 3.17, 8 at 3.18 and 1 at 3.19 Å) and 1 Ga at 3.21 Å", "Mg3": "1 Ga at 2.84 Å, 4 Al (2 at 2.96 and 2 at 3.15 Å) and 8 Mg (7 at 3.04 to 3.14 and 1 at 3.54 Å)", "Mg5, Mg6, Mg8 and Mg10": "5 Al at 2.87 to 3.17 Å and 8 Mg (7 at 3.02 to 3.14 and 1 at 3.51 to 3.52 Å)", "Mg7": "4 Al at 2.87 to 3.14 Å, 8 Mg at 3.03 to 3.51 Å and 1 Ga at 3.15 Å", "Mg9": "7 Mg at 3.03 to 3.52 Å, 5 Al (2 at 3.07 and 3 at 3.08 Å) and 1 Ga at 3.09 Å", "Mg11": "4 Al (1 at 2.88, 1 at 2.94 and 2 at 3.16 Å), 1 Ga at 2.93 Å and 8 Mg at 3.04 to 3.52 Å", "Ga": "3 Al (1 at 2.66 and 2 at 2.75 Å) and 8 Mg at 2.84 to 3.21 Å", "Al1": "1 Ga at 2.66 Å, 2 Al at 2.75 Å and 8 Mg at 2.87 to 3.19 Å", "Al2, Al3, Al5 and Al6": "3 Al at 2.68 to 2.75 Å and 8 Mg at 2.87 to 3.18 Å", "Al4": "2 Al at 2.68 and 2.73 Å, 1 Ga at 2.75 Å and 8 Mg at 2.87 to 3.17 Å"}, "lowest_mixture_of_other_formulas": [{"formula": "Mg3Al2", "space_group": "P4_132", "share_of_atoms": 0.776, "formation_energy_eV_per_atom": -0.018, "structure_is_from": "OQMD"}, {"formula": "Mg5Ga2", "space_group": "Ibam", "share_of_atoms": 0.121, "formation_energy_eV_per_atom": -0.142, "structure_is_from": "the Materials Project"}, {"formula": "MgAl2", "space_group": "P6_3/mmc", "share_of_atoms": 0.103, "formation_energy_eV_per_atom": -0.012, "structure_is_from": "the Materials Project"}], "energy_above_that_mixture_meV_per_atom": 5}, "notes_on_the_results": {"notes": ["No moments survive from a start with parallel spins."]}, "run_times": {"relaxation_and_ground_state": ["The learned potential PET-MAD, first guess at the structure, which DFT may not use (29 atoms): 13 s on 4 vCPUs (Intel Xeon).", "r²SCAN single point, 4 runs (29 atoms): from 37 s (3×3×3 k-mesh, spin-polarised) to 2.7 min (180 k-points) on 4 vCPUs, summing to 5.8 min.", "r²SCAN relaxation (29 atoms, 4×4×4 k-mesh, 4 steps): 2.2 min on 4 vCPUs (Intel Xeon Platinum 8259CL).", "r²SCAN single point with band energies (29 atoms, 90 k-points, bands at 156 k-points): 75 s on 16 vCPUs (AMD EPYC).", "Together these used 53 vCPU-minutes."]}}